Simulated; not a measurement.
{"formula": "C12H10Co2O11S2", "space_group": "C2/c", "property": "band gap and magnetic moments under pressure", "method": {"name": "r²SCAN+rVV10, from cells of slightly less and more volume with the shape and atoms relaxed, at 0 K", "program": "dft", "known_error": "In our tests of r²SCAN on nine mostly stiff crystals without moments, the gap's dE/d ln V was on average 1.0 eV from the measured one and its dE/dP 7 meV per GPa, though a soft crystal's error per GPa can be many times that, and those tests say nothing of a magnet's slopes."}, "notes": ["The remaining notes are on the crystal's structure and ground state.", "Without a U, the gap in r²SCAN+rVV10 of a compound with moments on an open d shell can be several times too narrow.", "r²SCAN+rVV10 can choose the wrong magnetic order, or give one to a crystal that really has none."], "caution": "The crystal's structure or ground state is in some doubt; see the notes after the results.", "structure": {"cell": {"a": 19.679, "b": 7.397, "c": 10.599, "beta": 102.58}, "sites": [["Co", "8f", 0.0069, 0.1764, 0.0841], ["H", "8f", 0.0302, 0.3154, 0.6449], ["H", "8f", 0.0344, 0.4396, 0.917], ["H", "8f", 0.041, 0.0637, 0.759], ["H", "8f", 0.1787, 0.4516, 0.0301], ["H", "8f", 0.1838, 0.0794, 0.9328], ["C", "8f", 0.1088, 0.3466, 0.3075], ["C", "8f", 0.1198, 0.0929, 0.6229], ["C", "8f", 0.1818, 0.3995, 0.3558], ["C", "8f", 0.1915, 0.0753, 0.6091], ["C", "8f", 0.2102, 0.4943, 0.467], ["C", "8f", 0.2171, 0.0101, 0.0131], ["O", "4e", 0, 0.0186, 0.25], ["O", "8f", 0.0136, 0.3194, 0.919], ["O", "8f", 0.0684, 0.3563, 0.3863], ["O", "8f", 0.0718, 0.023, 0.5329], ["O", "8f", 0.0919, 0.2918, 0.1924], ["O", "8f", 0.1077, 0.1723, 0.7205], ["S", "8f", 0.2438, 0.3288, 0.2759]], "relaxed_in": "r²SCAN+rVV10", "starting_structure": "a measured one from the Crystallography Open Database"}, "values": {"gap_slope_with_pressure_meV_per_GPa": -74.1, "gap_slope_with_log_volume_eV": 2.12, "least_direct_gap_slope_with_log_volume_eV": 2.08, "log_moment_slope_with_log_volume": -0.01, "hydrostatic_bulk_modulus_GPa": 28.6}, "ground_state": {"method": "r²SCAN+rVV10", "program": "dft", "energy_above_hull_meV_per_atom": 159, "band_gap_eV": 1.55, "magnetic_order": "ferromagnetic", "kind_of_order_is_decided_in_this_method": false}, "notes_on_the_results": {"notes": ["With 2% less and more volume (steps of 0.02 in ln V), and the shape and atoms relaxed, in the same magnetic order, the pressure changes by +0.61 and −0.54 GPa, which is a bulk modulus of 28.6 GPa. Each 1% of volume changes a by −0.01%, b by 0.55% and c by 0.51%, and the angles too.", "The r²SCAN+rVV10 gap changes by −44 meV when squeezed and by +41 meV when stretched, so dE/d ln V is 2.12 eV and dE/dP is −74.1 meV per GPa.", "The least direct gap changes by −43 meV when squeezed and by +40 meV when stretched, so its dE/d ln V is 2.08 eV and its dE/dP is −72.7 meV per GPa.", "The integral of the spin density's size, which is 0.17 μB per atom, changes by +0.02% when squeezed and by −0.02% when stretched, so d ln m/d ln V is −0.01. The net moment doesn't change.", "The remaining notes are on the crystal's structure and ground state.", "The magnetic order is undecided, since the lowest states are too close to rank with confidence."]}, "run_times": {"this_property": ["r²SCAN+rVV10 relaxation in a fixed cell, 7 runs (74 atoms, 50 k-points, spin-polarised): from 2.3 min (4 steps) to 6.7 min (8 steps) on 16 vCPUs (Intel Xeon), summing to 27 min.", "r²SCAN+rVV10 single point with band energies, 3 runs (74 atoms, 50 k-points, spin-polarised): from 36 s to 40 s (both of those: bands at 28 k-points) on 16 vCPUs (AMD EPYC), summing to 1.9 min.", "Together these used 7.8 vCPU-hours."]}}